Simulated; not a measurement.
{"formula": "HgSe", "space_group": "F-43m", "property": "a first look at the mean thermal expansion and, from orthorhombic up, each axis's", "method": {"name": "quasi-harmonic phonons in a learned potential, starting from the crystal as relaxed in r²SCAN+rVV10", "program": "the learned potential PET-MAD", "settings": {"potential": "PET-MAD"}, "run_in": "PET-MAD", "in_general": "The potential, not DFT, relaxes the crystal, whose phonons are calculated with it pulled and pushed. Grüneisen's relation gives the expansion, at the volume of 0 K. A potential's phonons can change erratically with strain. Which axis expands most is often wrong. The potential gives the forces and stresses. Our own scripts relax the crystal and take its compliance and force constants by finite differences, phonopy interpolates those, and the scripts sum over the modes."}, "structure": {"cell": {"a": 6.144}, "sites": [["Hg", "4a", 0, 0, 0], ["Se", "4c", 0.25, 0.25, 0.25]], "relaxed_in": "r²SCAN+rVV10", "starting_structure": "a measured one from the Crystallography Open Database"}, "values": {"mean_linear_thermal_expansion_at_300_K_by_a_learned_potential_in_10⁻⁶/K": null, "mean_linear_thermal_expansion_from_300_to_1000_K_by_a_learned_potential_in_10⁻⁶/K": null, "mean_Grüneisen_parameter_at_300_K_by_a_learned_potential": null, "thermal_pressure_coefficient_at_300_K_by_a_learned_potential_in_MPa/K": null, "Reuss_bulk_modulus_at_300_K_by_a_learned_potential_in_GPa": null, "heat_capacity_at_constant_pressure_at_300_K_by_a_learned_potential_in_J/(K·mol_of_atoms)": null, "thermal_expansion_along_a_at_300_K_by_a_learned_potential_in_10⁻⁶/K": null, "thermal_expansion_along_b_at_300_K_by_a_learned_potential_in_10⁻⁶/K": null, "thermal_expansion_along_c_at_300_K_by_a_learned_potential_in_10⁻⁶/K": null}, "notes_on_the_results": {"notes": ["Thermal expansion, quasi-harmonic to first order, in the learned potential PET-MAD, which learned r²SCAN. The potential itself relaxed the crystal, to 29.79 Å³ per atom, and every value here is for that structure, which DFT didn't relax. The expansion isn't settled, since some modes change so steeply with strain that the approximation fails by 300 K, as it does near a soft mode or in a very anharmonic crystal. Taken at face value it gives a mean linear coefficient of 2.3 × 10⁻⁶/K. The numbers that follow may be far off, and aren't counted as results. The phonons are on a dense mesh, with the crystal pulled and pushed a little. It leaves out electrons, spins, defects, melting and other changes of phase, and any anharmonicity beyond the modes' shift with strain.", "At 300 K the mean linear coefficient is 2.3 × 10⁻⁶/K. The mean coefficient is −0.4 at 100 K, 1.8 at 200 K, 2.5 at 400 K, 2.6 at 500 K, 2.6 at 700 K, 2.7 at 1000 K and 2.7 at 1300 K, and averages 2.6 from 300 to 1000 K. The modes and the stiffness are kept as at 0 K, so a real crystal's coefficient usually rises further when hot.", "At 300 K the coefficient is the mean Grüneisen parameter, 0.23, times the heat capacity, 1.35 J/(K cm³), over three times the bulk modulus, 45.7 GPa by Reuss's bound, all at the volume that zero-point motion gives at 0 K. The first two multiply to the thermal pressure coefficient, by which the pressure rises at fixed volume: 0.31 MPa/K.", "The lower half of the modes, at 40 cm⁻¹ on average and with 88% of their kinetic energy on Hg, have a Grüneisen parameter of −1.35, and add −6.8 × 10⁻⁶/K to the mean coefficient. For the upper half (153 cm⁻¹, 88% on Se) those are 1.88 and 9.1.", "Modes with a negative Grüneisen parameter, which stiffen as the crystal swells, take 8.6 × 10⁻⁶/K from the mean coefficient, which is 79% of what the rest adds. They lie at 22 cm⁻¹ on average, with 86% of their kinetic energy on Hg.", "Zero-point motion changes the static crystal's volume by +0.30%, and warming to 300 K by a further −0.02%. That takes the bulk modulus from the static crystal's 46.2 GPa to 45.7. The heat capacity at 300 K is 24.3 J/(K·mol of atoms) at constant volume, and 24.3 at constant pressure."]}, "run_times": {"this_calculation": ["The learned potential PET-MAD, relaxation (2 atoms): 11 s on 4 vCPUs (AMD EPYC).", "The learned potential PET-MAD, relaxation, and quasi-harmonic phonons in supercells (2-atom unit cell): 33 s on 4 vCPUs (AMD EPYC).", "Together these used 2.9 vCPU-minutes."]}}